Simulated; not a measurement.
{"formula": "Na3Nd2PmTe6", "space_group": "C2/m", "property": "relaxed structure and formation energy", "method": {"name": "r²SCAN+rVV10", "program": "our DFT code"}, "notes": ["A learned potential took the relaxation's first steps, and DFT finished it. No distortion of lower symmetry was looked for, except any that an order of spins or orbitals brings, so the crystal may be unstable against one.", "The values with spin–orbit coupling rest on a further run, with no atom moved. All the others leave it out. In our tests on six compounds, our DFT code and VASP differed by 0.01 eV per atom on average in the coupling's effect on the formation energy.", "The hull is built from a list of measured and predicted phases of these elements, in the same method. Most of those were relaxed by a learned potential and then loosely by DFT, which in a few left the potential's cell as it was.", "The density takes Pm's mass number as 145.", "A label such as Na1 counts that element's sites, in the structure's order.", "The formation energy is relative to bcc Na, double hcp Nd, double hcp Pm and trigonal Te.", "Our list of phases has no other structure of this formula, so none was compared.", "Nd and Pm are calculated as trivalent, with their 4f electrons held in the core, so those moments and levels are left out. Their PAW files are pslibrary's, regenerated with an added f projector that was set by agreement with VASP.", "Holding 4f in the core leaves false steps in formation energy from one lanthanide to the next. The energy above the hull mostly cancels these steps. A frozen 4f shell overstates the lanthanides' contraction. In our r²SCAN tests against measured cells, insulators' volumes were typically 2% too large with Pr or Nd and 1 to 2% too small with Dy to Tm, against 0.5% too large with Y, La or Lu.", "Promethium has no stable isotope, so this crystal is radioactive.", "The gap in r²SCAN+rVV10 is typically 20 to 30% too narrow, by our tests.", "With spin–orbit coupling a gap in r²SCAN+rVV10 is usually too narrow, so it needn't be nearer the real one than the gap without.", "Its values with spin–orbit coupling are our DFT code's without it, plus the changes that VASP finds in r²SCAN, since our DFT code can't add it with our PAW files that hold 4f electrons in the core."], "values": {"formation_energy_eV_per_atom": -1.579, "energy_above_hull_meV_per_atom": 0, "band_gap_eV": 1.37, "gap_is_direct": false, "least_direct_gap_eV": 1.9, "density_g_per_cm3": 5.37, "volume_Å3_per_atom": 32.69, "magnetic_order_without_4f_moments": "none", "formation_energy_with_spin_orbit_eV_per_atom": -1.566, "band_gap_with_spin_orbit_eV": 1.08, "least_direct_gap_with_spin_orbit_eV": 1.78, "dimensions_of_bonding": 3, "is_polar": false, "nearest_neighbours_Å": {"Pm–Te": 3.16, "Nd–Te": 3.17, "Na–Te": 3.22}, "neighbours": {"Na1": "6 Te (4 at 3.22 and 2 at 3.24 Å) [NaTe₆ octahedron]", "Na2": "6 Te at 3.23 Å [NaTe₆ octahedron]", "Nd": "6 Te at 3.17 Å [NdTe₆ octahedron]", "Pm": "6 Te at 3.16 Å [PmTe₆ octahedron]", "Te1": "1 Pm at 3.16 Å, 2 Nd at 3.17 Å and 3 Na (2 at 3.23 and 1 at 3.24 Å)", "Te2": "1 Pm at 3.16 Å, 2 Nd at 3.17 Å and 3 Na (1 at 3.22 and 2 at 3.23 Å)"}, "lowest_mixture_of_other_formulas": [{"formula": "NaNdTe2", "space_group": "R-3m", "share_of_atoms": 0.667, "formation_energy_eV_per_atom": -1.579, "structure_is_by_analogy": true}, {"formula": "NaPmTe2", "space_group": "R-3m", "share_of_atoms": 0.333, "formation_energy_eV_per_atom": -1.58, "structure_is_by_analogy": true}], "energy_above_that_mixture_meV_per_atom": 0}, "structure": {"cell": {"a": 7.806, "b": 13.515, "c": 7.879, "beta": 109.28}, "sites": [["Na", "2a", 0, 0, 0], ["Na", "4g", 0, 0.3328, 0], ["Nd", "4h", 0, 0.1667, 0.5], ["Pm", "2d", 0, 0.5, 0.5], ["Te", "4i", 0.2492, 0, 0.7426], ["Te", "8j", 0.2468, 0.3341, 0.7427]], "relaxed_in": "r²SCAN+rVV10", "before_relaxation": {"source": "a calculated one from the Alexandria database", "space_group": "C2/m", "cell": {"a": 7.866, "b": 13.627, "c": 8.011, "beta": 109.11}, "sites": [["Na", "2a", 0, 0, 0], ["Na", "4g", 0, 0.3327, 0], ["Nd", "4h", 0, 0.1666, 0.5], ["Pm", "2d", 0, 0.5, 0.5], ["Te", "4i", 0.248, 0, 0.7388], ["Te", "8j", 0.2455, 0.3341, 0.7388]]}}, "notes_on_the_results": {"notes": ["Through its 6 Te, each Na shares edges with 6 Na, 4 Nd and 2 Pm, and corners with 4 Nd and 2 Pm. Through its 6 Te, Nd shares edges with 6 Na, 3 Nd and 3 Pm, and corners with 6 Na. Through its 6 Te, Pm shares edges with 6 Na and 6 Nd, and corners with 6 Na.", "No moments survive from a start with parallel spins.", "The band gap is indirect, from Γ to the zone-boundary point k = (0, 1, 0). The least direct gap lies at a point near k = (0, 0.78, 0). Here k is in the reciprocal axes of the conventional cell.", "In VASP's r²SCAN, the gap with spin–orbit coupling is 1.11 eV, against 1.40 eV without it. Its band edges weren't searched for again with spin–orbit coupling, so its gap with that may be too wide."], "on_the_method": {"known_error": "On compounds with a large volume per atom in our tests, it missed measured formation enthalpies by 0.06 eV per atom and volumes by 1.7% on average. Its competing phases and elements may have used any of our builds. Put on one zero, their energies agreed within 0.13 meV per atom in nine of ten, but about one magnetic run in fifty ended in another state."}}, "run_times": {"relaxation_and_ground_state": ["The learned potential PET-OMat, first guess at the structure, which DFT may not use (12 atoms): 11 s on 4 vCPUs (AMD EPYC).", "Our DFT code, r²SCAN+rVV10 single point (12 atoms, 3×3×3 k-mesh, spin-polarised): 26 s on 4 vCPUs (Intel Xeon).", "Our DFT code, r²SCAN+rVV10 single point (12 atoms, 96 k-points): 11 s on 16 vCPUs (Intel Xeon).", "Our DFT code, r²SCAN+rVV10 relaxation (12 atoms, 3×3×3 k-mesh, 5 steps): 6 s on 16 vCPUs (AMD EPYC).", "Our DFT code, r²SCAN+rVV10 single point with band energies, 2 runs (12 atoms, 3×3×3 k-mesh): 15 s (bands at 80 k-points) and 15 s (bands at 52 k-points) on 16 vCPUs (Intel Xeon).", "Our DFT code, r²SCAN+rVV10 single point with band energies (12 atoms, 3×3×3 k-mesh, bands at 15 k-points): 22 s on 4 vCPUs (Intel Xeon)."]}}